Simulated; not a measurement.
{"formula": "Na2SrP4O12", "space_group": "P4/nbm", "property": "orbital make-up of the electronic states", "method": {"name": "r²SCAN, with Löwdin's projections of the states", "program": "our DFT code", "known_error": "In our tests on 61 crystals, our DFT code and VASP agreed within 0.05 eV on a centre and 1 point on a share nine times in ten, but another choice of orbitals often changes a share by 10 to 60% of itself, and typically moves a centre by 0.1 eV, or by 0.3 for an early metal's d and 0.7 for a metal's p."}, "notes": ["Our DFT code projects the states on free atoms' orbitals, made orthogonal by Löwdin's method, and our own script averages over energy, so counts and shares are approximate.", "A shell's centre is the mean energy of the middle 80% of its filled states, over all its element's atoms, and its marks are the means around their 10% and 90% points. Its count includes its share of the bonds, so a formally empty shell has one too.", "What a shell has below the lowest energy that is counted, as in the 2s bands of N, O and F, is left out, so its count can be short.", "Energies are from the valence-band top, and states are counted down to −12 eV. A shell may have gaps between its marks, so its centre is a mean and needn't be a level. Weight in a distant band can pull a mark far out, and the centre too.", "The shares of the highest filled and the lowest empty state are means over any states that are degenerate with them. Those within 0.3 eV can differ, since a flatter band nearby can outweigh that state.", "The empty d shell of Sr is projected on for the shares, and not for the counts.", "The d shell of Sr is wide enough to take in part of the neighbours' states, so its weight in the filled states can be too high.", "The remaining notes are on the crystal's structure and ground state.", "The gap in r²SCAN is typically 20 to 30% too narrow, by our tests."], "caution": "Some of these results are doubtful; see the notes after them.", "structure": {"origin_choice": 2, "cell": {"a": 9.846, "c": 4.996}, "sites": [["Na", "4e", 0, 0, 0], ["Sr", "2a", 0.25, 0.25, 0], ["P", "8l", 0.5374, 0.25, 0.5], ["O", "8m", 0.1402, 0.8598, 0.3686], ["O", "16n", 0.0368, 0.1879, 0.272]], "relaxed_in": "r²SCAN", "starting_structure": "a measured one from the Crystallography Open Database"}, "values": {"filled_shells": {"P 3p": {"electrons_per_atom": 1.1, "centre_eV": -5.38, "lower_mark_eV": -9.6, "upper_mark_eV": -1.7}, "O 2p": {"electrons_per_atom": 5.0, "centre_eV": -2.55, "lower_mark_eV": -6.7, "upper_mark_eV": -0.4}}, "shares_within_0.3_eV_of_the_valence_band_top_percent": {"O 2p": 96, "P 3p": 1, "the rest": 2}, "shares_within_0.3_eV_of_the_conduction_band_bottom_percent": {"O 2p": 4, "the rest": 95}, "shares_of_the_highest_filled_state_percent": {"O 2p": 97, "P 3p": 1, "the rest": 2}, "shares_of_the_lowest_empty_state_percent": {"O 2p": 3, "the rest": 97}}, "ground_state": {"method": "r²SCAN", "program": "our DFT code", "energy_above_hull_meV_per_atom": 0, "magnetic_order": "none"}, "notes_on_the_results": {"notes": ["The rest of the states lies in shells that aren't named, such as most elements' outer s, or in no orbital, as between the atoms. At the conduction-band bottom it is so large that the named shells are a poor description. Most metals' empty p shells aren't projected on, so their neighbours' counts and shares take in part of that weight."]}, "run_times": {"this_property": ["Our DFT code, r²SCAN single point with density of states, 2 runs (38 atoms, 45 k-points, 396-point k-mesh for the density of states): 39 to 48 s each on 16 vCPUs (AMD EPYC).", "Of these, the runs added for the analysis of the shells (methods run: r²SCAN) used 13 vCPU-minutes.", "Of these, the runs added for the analysis of the band edges (methods run: r²SCAN) used 10 vCPU-minutes.", "A calculation may also rest on runs that weren't added for it."]}}